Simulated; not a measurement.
{"formula": "Y6MgZn5", "space_group": "Immm", "property": "orbital make-up of the electronic states", "method": {"name": "r²SCAN, with Löwdin's projections of the states", "program": "our DFT code", "known_error": "In our tests on 61 crystals, our DFT code and VASP agreed within 0.05 eV on a centre and 1 point on a share nine times in ten, but another choice of orbitals often changes a share by 10 to 60% of itself, and typically moves a centre by 0.1 eV, or by 0.3 for an early metal's d and 0.7 for a metal's p."}, "notes": ["Our DFT code projects the states on free atoms' orbitals, made orthogonal by Löwdin's method, and our own script averages over energy, so counts and shares are approximate.", "A shell's centre is the mean energy of the middle 80% of its filled states, over all its element's atoms, and its marks are the means around their 10% and 90% points. Its count includes its share of the bonds, so a formally empty shell has one too.", "In our tests against measurement (in arXiv:1505.05245 and arXiv:2007.11150), r²SCAN put the d states of Zn and Cd 1.6 to 3.2 eV too high.", "Energies are from the Fermi level, and states are counted down to −17 eV. A shell may have gaps between its marks, so its centre is a mean and needn't be a level. Weight in a distant band can pull a mark far out, and the centre too.", "Densities of states are of both spins, and are converged to about 5%, except beside narrow peaks and in dips. Those at the Fermi level are averaged over about 0.1 eV, so beside a steep edge they take in its tail.", "The rest of the states lies in shells that aren't named, such as most elements' outer s, or in no orbital, as between the atoms. Most metals' empty p shells aren't projected on, so their neighbours' counts and shares take in part of that weight.", "The d shell of Y is wide enough to take in part of the neighbours' states, so its weight in the filled states and at the Fermi level can be too high."], "values": {"filled_shells": {"Y 4d": {"electrons_per_atom": 2.5, "centre_eV": -1.6, "lower_mark_eV": -4.4, "upper_mark_eV": -0.2}, "Zn 3d": {"electrons_per_atom": 9.9, "centre_eV": -7.12, "lower_mark_eV": -7.2, "upper_mark_eV": -7.0}}, "states_at_the_fermi_level_per_eV_per_atom": 0.87, "mean_states_per_eV_per_atom_in_ranges_from_the_fermi_level": {"−1.5 to 0 eV": 0.73, "−0.3 to 0 eV": 0.86, "0 to 0.3 eV": 0.89, "0 to 1.5 eV": 0.7}, "shares_at_the_fermi_level_percent": {"Y 4d": 77, "Zn 3d": 1, "the rest": 22}, "states_at_the_fermi_level_per_eV_per_atom_of_its_element": {"Y 4d": 1.34, "Zn 3d": 0.021}}, "structure": {"cell": {"a": 5.085, "b": 7.204, "c": 15.288}, "sites": [["Y", "4g", 0, 0.2627, 0], ["Y", "8l", 0, 0.2442, 0.3286], ["Mg", "2b", 0, 0.5, 0.5], ["Zn", "2c", 0.5, 0.5, 0], ["Zn", "4i", 0, 0, 0.1558], ["Zn", "4j", 0.5, 0, 0.3346]], "relaxed_in": "r²SCAN", "starting_structure": "a calculated one from the Alexandria database"}, "ground_state": {"method": "r²SCAN", "program": "our DFT code", "energy_above_hull_meV_per_atom": 9, "magnetic_order": "none"}, "notes_on_the_results": {"notes": ["Within 1.5 eV of the Fermi level the density of states, per eV and atom and averaged over about 0.1 eV, is highest (1.26) at +1.45 eV. Within 1.5 eV of the Fermi level it is lowest (0.24) at +0.85 eV."]}, "run_times": {"this_property": ["Our DFT code, r²SCAN single point with density of states (12 atoms, 8×8×8 k-mesh, 14×14×14 k-mesh for the density of states): 60 s on 16 vCPUs (AMD EPYC)."]}}